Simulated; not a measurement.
{"material": "amorphous Al₀.₆Sc₀.₄O₁.₂₉N₀.₁₄ on monolayer WS₂", "family": "amorphous insulators on monolayer channels", "design": {"channel": "WS2", "host": "Al", "guest": "Sc", "share": 0.4, "nitrogen": 0.1}, "what": "one cell of amorphous Al₀.₆Sc₀.₄O₁.₂₉N₀.₁₄", "formula": "Al29Sc20N7O63", "method": "Quenched from the melt with the learned potential PET-MAD, which also gave the vibrations, and relaxed with its cell in r²SCAN (our DFT code). The gap with vibrations is from one snapshot, so its difference from the gap at rest is noisy. A gap is at Γ. It passes over one filled level for every 20 anions, and up to as many empty ones that are spread over fewer than ten atoms. Our DFT code is version 0.2.0, and VASP is version 6.6.1, in our patched build r10. PET-MAD gives forces in two ways, as the gradient of its energy and by a quicker direct prediction, which needn't agree with it. This cell was quenched with the gradient, and the glasses in the method's own check against measurements with the direct forces. The optical permittivity is from r²SCAN in VASP.", "check_against_measurements": {"summary": "This method failed its check, against 20 barriers for holes by photoemission on MoS₂ and WS₂ of one or more layers. A change of insulator was 1.31 eV off (root mean square), where 0.5 was allowed and predicting no change gives 1.28. The values were 1.0 eV off, and the worst, one each of TiO₂ and ZnO, 2.5 eV. Three changes of channel on silica were 0.95 eV off, against 0.57. Six conduction edges by internal photoemission were from 0.4 eV too low to 1.4 eV too high. These figures are from before hydrogen was tethered to the anions in the melt. The channel's gap, which the barrier for electrons subtracts, is unchecked, as are the density, the permittivity and the bonds.", "properties": {}}, "caveats": ["By our own rule, a cell is partly crystallised if its cations' strongest Bragg peak is over half a perfect crystal's. Glassy ones have 0.15 to 0.4 of it, and some lie between.", "The hybrid's gaps of these glasses can miss those of real films by about 2 eV either way. Silica's is 9.9 eV against a measured 8.9 (Afanas'ev and Stesmans, 2000)."], "quench_ps": 14.4, "partly_crystallised": false, "density_g_cm3": 3.187, "optical_permittivity_zz": 3.456, "gap_ev": {"r2scan": 3.965, "hse06": 4.941, "dielectric_dependent_pbe0": 6.03, "dielectric_dependent_pbe0_with_vibrations": 5.357}, "cations": {"Al": {"anions_around": 4.138, "median_bond_angstrom": 1.798}, "Sc": {"anions_around": 5.5, "median_bond_angstrom": 2.088}}, "largest_force_left_ev_angstrom": 0.025, "structure_from_learned_potential": {"lattice_angstrom": [[11.346, 0.0, 0.0], [0.0, 11.346, 0.0], [0.0, 0.0, 11.346]], "sites_fractional": [["O", 0.979, 0.1845, 0.5659], ["O", 0.4885, 0.0681, 0.58], ["N", 0.1501, 0.5591, 0.2481], ["O", 0.95, 0.478, 0.1132], ["O", 0.0141, 0.1296, 0.0767], ["O", 0.2588, 0.8468, 0.6915], ["O", 0.192, 0.6678, 0.5353], ["Sc", 0.6853, 0.4722, 0.6945], ["Sc", 0.8306, 0.5359, 0.4631], ["O", 0.1797, 0.0908, 0.3377], ["O", 0.4261, 0.0342, 0.3433], ["N", 0.0333, 0.6897, 0.7201], ["O", 0.8282, 0.971, 0.0232], ["N", 0.1396, 0.8787, 0.9188], ["Al", 0.0449, 0.7081, 0.8807], ["O", 0.4978, 0.4857, 0.7481], ["Al", 0.5024, 0.5614, 0.4237], ["Al", 0.2239, 0.9699, 0.7757], ["Sc", 0.9191, 0.2627, 0.7209], ["Sc", 0.0174, 0.0984, 0.2475], ["O", 0.9076, 0.0839, 0.7633], ["Sc", 0.3255, 0.307, 0.0447], ["Sc", 0.0128, 0.9614, 0.0257], ["Al", 0.5433, 0.2153, 0.9234], ["Sc", 0.7206, 0.1512, 0.1351], ["Sc", 0.0693, 0.5363, 0.6245], ["Al", 0.2626, 0.8638, 0.0308], ["O", 0.6664, 0.6559, 0.7112], ["O", 0.2898, 0.3034, 0.8671], ["Al", 0.2839, 0.981, 0.2942], ["Al", 0.3565, 0.2041, 0.7659], ["Al", 0.0667, 0.5776, 0.1075], ["O", 0.2456, 0.8399, 0.3554], ["O", 0.8404, 0.1078, 0.2665], ["Sc", 0.6166, 0.2085, 0.6332], ["Sc", 0.3652, 0.5615, 0.6657], ["Al", 0.4591, 0.1833, 0.2944], ["O", 0.6888, 0.1834, 0.4658], ["O", 0.5524, 0.4492, 0.3285], ["N", 0.8499, 0.9841, 0.5134], ["Sc", 0.9969, 0.3091, 0.0701], ["O", 0.7746, 0.3919, 0.3657], ["Al", 0.206, 0.2414, 0.3075], ["N", 0.6096, 0.8665, 0.5417], ["O", 0.9935, 0.8036, 0.3442], ["Al", 0.4845, 0.9886, 0.717], ["O", 0.0485, 0.8934, 0.5778], ["O", 0.0825, 0.9381, 0.1846], ["O", 0.6517, 0.039, 0.7226], ["Sc", 0.5485, 0.4197, 0.1592], ["Al", 0.4512, 0.0024, 0.0619], ["O", 0.2378, 0.751, 0.1325], ["Al", 0.562, 0.7476, 0.6368], ["Al", 0.7755, 0.3218, 0.9189], ["O", 0.6292, 0.3797, 0.5607], ["O", 0.6991, 0.4654, 0.8878], ["O", 0.3832, 0.463, 0.1244], ["O", 0.3153, 0.9772, 0.1392], ["Sc", 0.8482, 0.6983, 0.714], ["O", 0.8551, 0.519, 0.6453], ["O", 0.399, 0.6524, 0.346], ["Al", 0.8963, 0.7347, 0.2409], ["Al", 0.5374, 0.9918, 0.4553], ["O", 0.5145, 0.8355, 0.7637], ["O", 0.5143, 0.3586, 0.9821], ["O", 0.158, 0.3626, 0.0348], ["O", 0.4262, 0.7036, 0.569], ["Al", 0.1379, 0.7782, 0.6369], ["Al", 0.6342, 0.3289, 0.4104], ["O", 0.2175, 0.5234, 0.7374], ["O", 0.3328, 0.2346, 0.2184], ["O", 0.7484, 0.2955, 0.7481], ["O", 0.6616, 0.802, 0.9777], ["O", 0.5884, 0.2377, 0.2225], ["Sc", 0.7273, 0.6305, 0.9711], ["O", 0.7937, 0.3095, 0.0874], ["Al", 0.3111, 0.7272, 0.4543], ["O", 0.0057, 0.4925, 0.4596], ["Sc", 0.7787, 0.0116, 0.85], ["O", 0.6545, 0.9762, 0.3531], ["O", 0.6356, 0.6311, 0.4585], ["Sc", 0.1447, 0.2375, 0.5885], ["O", 0.5247, 0.6292, 0.94], ["O", 0.4739, 0.2612, 0.4262], ["O", 0.7657, 0.8121, 0.2156], ["Sc", 0.3114, 0.603, 0.1989], ["O", 0.9333, 0.3212, 0.8964], ["Al", 0.1217, 0.7914, 0.2416], ["O", 0.8415, 0.608, 0.3011], ["O", 0.6929, 0.1768, 0.9442], ["Al", 0.5219, 0.7803, 0.9095], ["O", 0.6762, 0.5368, 0.1159], ["Al", 0.5363, 0.4843, 0.8937], ["O", 0.4035, 0.4816, 0.5162], ["O", 0.804, 0.8709, 0.7408], ["N", 0.2098, 0.3387, 0.4324], ["O", 0.0052, 0.7244, 0.1329], ["O", 0.0646, 0.2894, 0.2552], ["O", 0.4175, 0.8643, 0.9867], ["O", 0.1352, 0.0768, 0.6931], ["Al", 0.7707, 0.07, 0.401], ["Al", 0.1052, 0.4422, 0.3517], ["Al", 0.7329, 0.9384, 0.6207], ["Al", 0.7126, 0.8901, 0.0937], ["O", 0.5113, 0.2336, 0.7759], ["Al", 0.9891, 0.0378, 0.6284], ["O", 0.4425, 0.1496, 0.0184], ["N", 0.3618, 0.0478, 0.8015], ["Sc", 0.6978, 0.7855, 0.4047], ["O", 0.1109, 0.5872, 0.9564], ["O", 0.071, 0.3601, 0.6991], ["Sc", 0.1499, 0.418, 0.8604], ["Sc", 0.8064, 0.46, 0.2065], ["Al", 0.3582, 0.3368, 0.4973], ["O", 0.3194, 0.263, 0.6279], ["O", 0.6013, 0.998, 0.1074], ["Al", 0.9386, 0.85, 0.4814], ["O", 0.8827, 0.6866, 0.9033], ["O", 0.8408, 0.7336, 0.5155]]}, "structure_after_r2scan": {"lattice_angstrom": [[11.374, 0.193, -0.155], [0.193, 11.219, 0.197], [-0.155, 0.197, 11.393]], "sites_fractional": [["O", 0.9764, 0.1904, 0.5621], ["O", 0.4849, 0.0706, 0.5815], ["N", 0.14, 0.5677, 0.2488], ["O", 0.9446, 0.4858, 0.0962], ["O", 0.0066, 0.1261, 0.0814], ["O", 0.2588, 0.8364, 0.7081], ["O", 0.2015, 0.6677, 0.5386], ["Sc", 0.685, 0.4732, 0.6915], ["Sc", 0.8263, 0.5322, 0.4596], ["O", 0.1781, 0.0946, 0.3379], ["O", 0.4202, 0.0336, 0.344], ["N", 0.0342, 0.6903, 0.716], ["O", 0.8299, 0.964, 0.0235], ["N", 0.1381, 0.881, 0.9224], ["Al", 0.049, 0.7131, 0.8758], ["O", 0.4998, 0.4905, 0.7435], ["Al", 0.5064, 0.5573, 0.425], ["Al", 0.2242, 0.9667, 0.7808], ["Sc", 0.9168, 0.2675, 0.7158], ["Sc", 0.0149, 0.0994, 0.2516], ["O", 0.9086, 0.0841, 0.7586], ["Sc", 0.328, 0.3087, 0.0447], ["Sc", 0.0129, 0.9518, 0.0373], ["Al", 0.5436, 0.2168, 0.9253], ["Sc", 0.7192, 0.1488, 0.1377], ["Sc", 0.0674, 0.5345, 0.6235], ["Al", 0.265, 0.8622, 0.0337], ["O", 0.6697, 0.656, 0.7123], ["O", 0.2927, 0.307, 0.8671], ["Al", 0.2778, 0.982, 0.2884], ["Al", 0.3545, 0.2064, 0.7684], ["Al", 0.0592, 0.5858, 0.1027], ["O", 0.2461, 0.8401, 0.357], ["O", 0.8386, 0.1068, 0.2722], ["Sc", 0.611, 0.2127, 0.6336], ["Sc", 0.3594, 0.5635, 0.6603], ["Al", 0.4574, 0.1842, 0.2947], ["O", 0.6903, 0.1869, 0.4737], ["O", 0.5482, 0.4501, 0.3242], ["N", 0.8498, 0.9833, 0.5185], ["Sc", 0.9964, 0.3085, 0.0642], ["O", 0.7728, 0.3889, 0.3651], ["Al", 0.2022, 0.2453, 0.3035], ["N", 0.6111, 0.8667, 0.5446], ["O", 0.9953, 0.7994, 0.3477], ["Al", 0.485, 0.9945, 0.7216], ["O", 0.055, 0.8952, 0.5714], ["O", 0.092, 0.9392, 0.1952], ["O", 0.6528, 0.0399, 0.7227], ["Sc", 0.5515, 0.4238, 0.1553], ["Al", 0.4503, 0.0016, 0.0606], ["O", 0.2384, 0.7501, 0.138], ["Al", 0.5597, 0.7523, 0.6445], ["Al", 0.7753, 0.3158, 0.9174], ["O", 0.6257, 0.3883, 0.5551], ["O", 0.7024, 0.4635, 0.8854], ["O", 0.3823, 0.4645, 0.1203], ["O", 0.3159, 0.9783, 0.1362], ["Sc", 0.8494, 0.694, 0.7138], ["O", 0.8559, 0.5122, 0.6445], ["O", 0.3984, 0.6516, 0.3461], ["Al", 0.8981, 0.7341, 0.2454], ["Al", 0.5323, 0.9941, 0.4588], ["O", 0.5161, 0.839, 0.7677], ["O", 0.5196, 0.3612, 0.9811], ["O", 0.1572, 0.3553, 0.0322], ["O", 0.4308, 0.7066, 0.5681], ["Al", 0.1432, 0.7766, 0.6376], ["Al", 0.6334, 0.3306, 0.4096], ["O", 0.217, 0.5205, 0.7351], ["O", 0.3278, 0.2358, 0.2175], ["O", 0.7436, 0.2934, 0.7465], ["O", 0.6655, 0.796, 0.9803], ["O", 0.5856, 0.2377, 0.2219], ["Sc", 0.7377, 0.6236, 0.9693], ["O", 0.7959, 0.3053, 0.0865], ["Al", 0.3154, 0.7268, 0.453], ["O", 0.0053, 0.4907, 0.4622], ["Sc", 0.7847, 0.0117, 0.8481], ["O", 0.6491, 0.9868, 0.3579], ["O", 0.6406, 0.6278, 0.4491], ["Sc", 0.1426, 0.2364, 0.5857], ["O", 0.5277, 0.6275, 0.9389], ["O", 0.473, 0.2611, 0.4253], ["O", 0.7645, 0.8148, 0.2243], ["Sc", 0.3073, 0.5958, 0.2044], ["O", 0.9301, 0.3162, 0.8923], ["Al", 0.124, 0.7855, 0.2485], ["O", 0.8538, 0.5985, 0.2959], ["O", 0.694, 0.1746, 0.9453], ["Al", 0.5235, 0.78, 0.914], ["O", 0.6822, 0.535, 0.1157], ["Al", 0.541, 0.4864, 0.8887], ["O", 0.4016, 0.4818, 0.514], ["O", 0.807, 0.8682, 0.7433], ["N", 0.2088, 0.3398, 0.4276], ["O", 0.9991, 0.7377, 0.1304], ["O", 0.0559, 0.2959, 0.2534], ["O", 0.4188, 0.8609, 0.992], ["O", 0.1341, 0.0739, 0.6898], ["Al", 0.7678, 0.0735, 0.4051], ["Al", 0.0992, 0.4465, 0.3517], ["Al", 0.733, 0.9394, 0.6225], ["Al", 0.7146, 0.8861, 0.0922], ["O", 0.509, 0.2314, 0.7771], ["Al", 0.9872, 0.0386, 0.6243], ["O", 0.4426, 0.1526, 0.0185], ["N", 0.3603, 0.047, 0.8043], ["Sc", 0.695, 0.7893, 0.4061], ["O", 0.1167, 0.592, 0.9587], ["O", 0.0714, 0.3577, 0.7002], ["Sc", 0.1499, 0.418, 0.859], ["Sc", 0.8146, 0.4528, 0.2052], ["Al", 0.3566, 0.3367, 0.4954], ["O", 0.3164, 0.2659, 0.628], ["O", 0.6023, 0.9958, 0.1045], ["Al", 0.9402, 0.8479, 0.4824], ["O", 0.8884, 0.6819, 0.8981], ["O", 0.8416, 0.732, 0.5113]]}, "run_times": ["r²SCAN and HSE06 on the channel in our DFT code, 2 runs (3 to 12 atoms): 22 to 28 s each on 16 vCPUs (AMD EPYC, Intel Xeon).", "melt and quench of the film with PET-MAD, 16 runs (145 atoms): 1,000 to 2,717 s each on 4 vCPUs (AMD EPYC, Intel Xeon).", "relaxation of the sheet on the film with PET-MAD and D3, 16 runs (181 atoms): 473 to 828 s each on 4 vCPUs (AMD EPYC).", "r²SCAN+rVV10 relaxation of the stack in our DFT code, 16 runs (181 atoms): 80 to 136 s each on 16 vCPUs (AMD EPYC, Intel Xeon).", "melt, quench and vibrations of the glass with PET-MAD, on its energy's gradient, 6 runs (119 atoms): 4,737 to 4,885 s each on 4 vCPUs (AMD EPYC).", "r²SCAN relaxation of the glass in our DFT code, 6 runs (119 atoms): 87 to 179 s each on 16 vCPUs (AMD EPYC, Intel Xeon).", "levels of the glass in our DFT code, once with HSE06 and twice with dielectric-dependent PBE0, 6 runs (119 atoms): 239 to 469 s each on 16 vCPUs (AMD EPYC)."]}